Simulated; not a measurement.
{"formula": "LaMg2NbN4", "space_group": "Pmn2_1", "property": "point defect", "of": {"defect": "C on N's site", "site": ["N", "2a", 0, 0.1352, 0.5322]}, "method": {"name": "HSE06 supercell at one k-point, with the atoms held where r²SCAN left them after a search in PBEsol, and corrected for its size", "program": "VASP 6.6.1, with our DFT code for the band gap and the permittivities, and pydefect 0.10.1 for the correction"}, "notes": ["VASP then ran HSE06 on six of the defect's structures and on the perfect cell, with the atoms held. Those are the states that were stable in r²SCAN or might become so, and the hybrid hasn't tested any other charge. The valence-band top is the perfect cell's highest level, moved by r²SCAN's step from its k-point to the true top, and the gap of 3.5 eV is HSE06's by our DFT code.", "The remaining notes are on the crystal's structure and ground state.", "The gap in r²SCAN is typically 20 to 30% too narrow, by our tests."], "caution": "Some of these results are doubtful; see the notes after them.", "structure": {"cell": {"a": 7.4, "b": 5.938, "c": 5.465}, "sites": [["La", "2a", 0, 0.1776, 0], ["Mg", "4b", 0.2493, 0.3316, 0.4846], ["Nb", "2a", 0, 0.8056, 0.4797], ["N", "2a", 0, 0.1352, 0.5322], ["N", "2a", 0, 0.786, 0.1245], ["N", "4b", 0.2162, 0.6608, 0.6055]], "relaxed_in": "r²SCAN", "starting_structure": "a calculated one from the Alexandria database"}, "values": {"host_band_gap_eV": 3.5, "stable_charges": [3, 0, -1], "further_charges_may_be_stable": true, "transition_levels": [{"charges": "+3/0", "above_valence_band_eV": 1.16, "below_conduction_band_eV": 2.34}, {"charges": "0/-1", "above_valence_band_eV": 1.37, "below_conduction_band_eV": 2.14}]}, "ground_state": {"method": "r²SCAN", "program": "our DFT code", "energy_above_hull_meV_per_atom": 10, "magnetic_order": "none"}, "notes_on_the_results": {"notes": ["Charges from +3 to −1 were calculated, in a supercell of 64 atoms whose images lie 10.9 Å apart. There, at one mean-value k-point, away from Γ, VASP relaxed 18 defect structures with PBEsol, and then, with r²SCAN, the best at each charge that the defect held. A relaxation stops, often at its first step in the second functional, once it is predicted to gain under 4 meV more in the first or 8 meV in the second, and that gain is counted. One that runs out of steps may have up to 50 meV left. The size correction (after Kumagai and Oba) uses a static permittivity of 11.6 to 15.5 by axis. Of three sites it is on the one that is lowest at a charge of −1, by 0.33 and 0.53 eV in PBEsol. Its other charges were started only there, and on another site its levels may differ.", "As the Fermi level rises through the gap, the defect's charge goes from +3 to 0, then −1. (+3/0) lies 1.16 eV above the valence-band top and 2.34 eV below the conduction-band bottom. It takes more than one electron at once (negative U), and there the charge +2 lies 0.27 eV higher and +1 lies 0.72 eV higher. (0/−1) lies 1.37 eV above the valence-band top and 2.14 eV below the conduction-band bottom.", "Counting from the valence-band top, the study from r²SCAN's energies, in the same gap, has (+3/0) at 1.06 eV; (0/−1) at 1.49 eV.", "At a charge of −1, it has 1 Nb at 2.01 Å, 2 Mg at 2.24 Å and 2 La at 2.61 to 2.76 Å, where N had 1 Nb at 1.98 Å, 2 Mg at 2.20 Å and 2 La at 2.57 to 2.92 Å. At a charge of 0, with one unpaired electron and 51% of the atoms' spin on one C, it has 1 Nb at 2.08 Å, 2 Mg at 2.27 Å and 2 La at 2.58 to 2.87 Å, where N had 1 Nb at 1.98 Å, 2 Mg at 2.20 Å and 2 La at 2.57 to 2.92 Å. At a charge of +3, it has 1 N at 1.29 Å, where N had 1 Nb at 1.98 Å, 2 Mg at 2.20 Å and 1 La at 2.57 Å (of which 1 La is now 2.83 Å away, 2 Mg are now 2.42 Å away and 1 Nb is now 2.28 Å away), and one N atom has moved 1.6 Å towards the defect's site.", "At a charge of +3, HSE06 leaves a force of 1.1 eV/Å, net of any in the perfect cell, on an atom, so that state might gain up to some tenths of an eV by relaxing.", "Much of the conduction-band bottom lies on La, whose 4f levels r²SCAN misplaces, so the defect's levels are less sure than usual.", "No charge more positive than +3 was calculated, though it may reach one, so a level may be missing. Only the nearest neighbours are listed, so longer bonds may be left out.", "HSE06 often makes so wide a gap too narrow, by a few tenths of an eV or, in the widest, by over 2 eV, so levels may lie further from one edge or both than is given, and one just inside the true gap may be missed."], "on_the_method": {"known_error": "Only two deep acceptors' levels were checked, which were 0.06 and 0.13 eV deeper than measured."}}, "run_times": {"this_property": ["Our DFT code, r²SCAN single point (16 atoms, 36 k-points): 10 s on 4 vCPUs (AMD EPYC).", "Our DFT code, HSE06 single point with band energies (16 atoms, 54 k-points, bands at 2 k-points): 1.7 min on 16 vCPUs (Intel Xeon).", "Our DFT code, r²SCAN single point with band energies (16 atoms, 72 k-points, bands at 4 k-points): 28 s on 4 vCPUs (Intel Xeon).", "Our DFT code, r²SCAN DFPT Γ-point phonons, permittivity and Born charges with their ground state (16 atoms, 36 k-points, further k-points of its own for the field's response): 41 s on 16 vCPUs (Intel Xeon).", "pydefect, finite-size charge corrections, 30 runs: 2 to 5 s each on 4 vCPUs, summing to 84 s.", "Its runs, timed or not, include those on the perfect crystal, and the semilocal search for the defect's structures."]}}